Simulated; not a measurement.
{"formula": "K3AgCd2F9", "space_group": "P-3m1", "property": "magnetic ground state among collinear orders", "method": {"name": "r²SCAN", "program": "dft", "known_error": "On oxides and halides that come out as metals without a U in our tests, it told rightly whether a magnet has a net moment or is an antiferromagnet in 25 of 44, and gave moments to 32 of 38 that have no magnetic order. Its competing phases and elements may have used any of our builds. Put on one zero, their energies agreed within 0.13 meV per atom in nine of ten, but about one magnetic run in fifty ended in another state."}, "notes": ["The moments are spins alone, and a site's is that within a sphere whose radius is about 0.4 of its atom's shortest bond.", "A label such as F2 counts that element's sites, in the structure's order.", "Without a U, r²SCAN can turn an insulating oxide or halide with moments into a metal.", "r²SCAN can give a metal moments that are too large, or that the real one lacks, and can choose the wrong order."], "caution": "Some of these results are doubtful; see the notes after them.", "values": {"magnetic_order": "ferromagnetic", "kind_of_order_is_decided_in_this_method": false, "net_moment_μB_per_formula_unit": 1.0, "magnetisation_T": 0.047, "site_moments_μB": {"Ag": 0.54, "F2": 0.07}, "spin_polarisation_at_fermi_level_percent": -100, "whole_band_gap_of_the_insulating_spin_eV": 3.36, "list_of_orders": [{"order": "parallel spins", "energy_meV_per_magnetic_atom": 0}, {"order": "spins opposed in none of the Ag–Ag pairs at 6.18 Å and all at 7.59 Å", "energy_meV_per_magnetic_atom": 3.3}, {"order": "spins opposed in 1/3 of the Ag–Ag pairs at 6.18 Å and none at 7.59 Å", "energy_meV_per_magnetic_atom": 22}, {"order": "spins opposed in 2/3 of the Ag–Ag pairs at 6.18 Å and none at 7.59 Å", "energy_meV_per_magnetic_atom": 56}]}, "structure": {"cell": {"a": 6.175, "c": 7.588}, "sites": [["K", "1a", 0, 0, 0], ["K", "2d", "1/3", "2/3", 0.3474], ["Ag", "1b", 0, 0, 0.5], ["Cd", "2d", "1/3", "2/3", 0.8342], ["F", "3e", 0.5, 0, 0], ["F", "6i", 0.1685, 0.8315, 0.6641]], "relaxed_in": "r²SCAN", "starting_structure": "a calculated one from the Alexandria database"}, "ground_state": {"method": "r²SCAN", "program": "dft", "energy_above_hull_meV_per_atom": 47}, "notes_on_the_results": {"notes": ["By their coarse meshes of k-points, the list's energies can be several meV off.", "The polarisation is averaged over about 0.1 eV, and is negative since it favours the minority spin.", "The magnetic order is undecided, since the lowest states are too close to rank with confidence. One of them has opposed spins and no net moment, and the values are for another.", "This is the lowest state found from eight collinear starts. The list's distances and energies, per Ag, are from rougher runs with fewer k-points, on the structure relaxed from parallel spins. With the full k-points, and relaxed only where that promised a gain, the best other state lies 0.5 meV per Ag higher. The list leaves out further states, from +56 up.", "The Ag ions lie on a symmetry axis and, by a rough count from the net moment, may have their d level partly filled. Uniform strains that split it led to no clearly lower state, but no run started from a Jahn–Teller distortion that alternates from ion to ion. So r²SCAN could have missed a gap that needs such a distortion, or an order of the orbitals or charges.", "The ground state's Fermi level lies about 0.2 eV below a gap of about 2.6 eV, with 1 hole between them for every 15 atoms. It is a half-metal, with its gap in the majority spin."]}}